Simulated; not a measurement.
{"formula": "HoAl3C3", "space_group": "P6_3/mmc", "property": "orbital make-up of the electronic states", "method": {"name": "r²SCAN, with Löwdin's projections of the states", "program": "our DFT code", "known_error": "In our tests on 61 crystals, our DFT code and VASP agreed within 0.05 eV on a centre and 1 point on a share nine times in ten, but another choice of orbitals often changes a share by 10 to 60% of itself, and typically moves a centre by 0.1 eV, or by 0.3 for an early metal's d and 0.7 for a metal's p."}, "notes": ["Our DFT code projects the states on free atoms' orbitals, made orthogonal by Löwdin's method, and our own script averages over energy, so counts and shares are approximate.", "A shell's centre is the mean energy of the middle 80% of its filled states, over all its element's atoms, and its marks are the means around their 10% and 90% points. Its count includes its share of the bonds, so a formally empty shell has one too.", "Energies are from the valence-band top, and states are counted down to −17 eV. A shell may have gaps between its marks, so its centre is a mean and needn't be a level. Weight in a distant band can pull a mark far out, and the centre too.", "The shares of the highest filled and the lowest empty state are means over any states that are degenerate with them. Those within 0.3 eV can differ, since a flatter band nearby can outweigh that state.", "The rest of the states lies in shells that aren't named, such as most elements' outer s, or in no orbital, as between the atoms. Most metals' empty p shells aren't projected on, so their neighbours' counts and shares take in part of that weight.", "The d shell of Ho is wide enough to take in part of the neighbours' states, so its weight in the filled states can be too high.", "The remaining notes are on the crystal's structure and ground state.", "Ho is calculated as trivalent, with its 4f electrons held in the core, so their moment and levels are left out. Its PAW file is pslibrary's, regenerated with an added f projector that was set by agreement with VASP."], "caution": "The crystal's structure or ground state is in some doubt; see the notes after the results.", "structure": {"cell": {"a": 3.412, "c": 17.218}, "sites": [["Ho", "2a", 0, 0, 0], ["Al", "2c", "1/3", "2/3", 0.25], ["Al", "4f", "1/3", "2/3", 0.6337], ["C", "2d", "1/3", "2/3", 0.75], ["C", "4f", "1/3", "2/3", 0.0926]], "relaxed_in": "r²SCAN", "starting_structure": "a calculated one from the Materials Project"}, "values": {"filled_shells": {"Ho 5d": {"electrons_per_atom": 2.0, "centre_eV": null, "lower_mark_eV": null, "upper_mark_eV": -1.4}, "Al 3p": {"electrons_per_atom": 1.5, "centre_eV": null, "lower_mark_eV": null, "upper_mark_eV": -1.9}, "C 2p": {"electrons_per_atom": 3.8, "centre_eV": -2.97, "lower_mark_eV": -5.9, "upper_mark_eV": -1.1}}, "shares_within_0.3_eV_of_the_valence_band_top_percent": {"C 2p": 90, "Al 3p": 2, "Ho 5d": 2, "the rest": 5}, "shares_within_0.3_eV_of_the_conduction_band_bottom_percent": {"Ho 5d": 58, "C 2p": 16, "Al 3p": 11, "the rest": 15}, "shares_of_the_highest_filled_state_percent": {"C 2p": 95, "the rest": 5}, "shares_of_the_lowest_empty_state_percent": {"Ho 5d": 59, "C 2p": 12, "Al 3p": 11, "the rest": 18}}, "ground_state": {"method": "r²SCAN", "program": "our DFT code", "energy_above_hull_meV_per_atom": 0, "magnetic_order_without_4f_moments": "none"}, "notes_on_the_results": {"notes": ["Part of Ho 5d lies far down, among the s bands, which pull its lower mark down to −10.4 eV, and can pull its centre too, which comes out at −3.92 eV, so neither is given as a value.", "Part of Al 3p lies far down, among the s bands, which pull its lower mark down to −12.2 eV, and can pull its centre too, which comes out at −6.22 eV, so neither is given as a value.", "The remaining notes are on the crystal's structure and ground state.", "In r²SCAN, a gap as narrow as this crystal's is often half the real one, or less."]}, "run_times": {"this_property": ["Our DFT code, r²SCAN single point with density of states (14 atoms, 300 k-points, 1,444-point k-mesh for the density of states): 10 s on 16 vCPUs (AMD EPYC)."]}}